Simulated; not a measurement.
{"series": "Zr adatoms at steps of Pt", "what_changes": "the step", "about": "These values are gathered from the members' own records, and the series may have further members that aren't given here. A pair of members is compared in the methods that have both. The methods disagree on it if two put it in opposite orders, each by more than any stated margin, and it's otherwise too close to tell if one is within that margin. Signs are counted likewise. A percentage is null where the mean size is within the margin. Agreement between methods doesn't show that they're right.", "quantities": [{"quantity": "barrier for hopping along the step's foot, in eV", "methods_and_checks": ["Plane-wave PAW in the DFT code. Sites and paths were searched on a learned potential that was corrected to each member's first method, and were converged in every semilocal one, while any hybrid's values are single points. The steps lie only four to six rows apart, and wider terraces weren't tried. That, the slab's thinness and its k-mesh can each move a small value by a large part of itself. A barrier for hopping is the highest saddle on the lowest route that was found from the adatom's lowest site to a copy of it, less that site's energy. Against 5 measured barriers along steps, r²SCAN+rVV10's median error is 35% (0.27 eV), and against 10 measured Ehrlich–Schwoebel barriers it is 0.15 eV (120% of their mean size), with 0.68 eV the worst. PBEsol's are 39% and 136%, and RPBE's 30% and 98%. Always guessing the median measured value would err by 18% and 0.05 eV (44%), so both miss our marks. It was noticed afterwards that one measured descent probably counts from a trap at the step's brink. Counted so, r²SCAN+rVV10's median error falls to 0.10 eV (85%), which still misses. Real steps have kinks, at which descent can be easier."], "members": [{"member": "a B step (with a triangular microfacet) of Pt(111)", "note": "Its own record lists a doubt, and the adatom is only metastable on the surface.", "PBEsol": 0.59, "r²SCAN+rVV10": 0.628, "RPBE": 0.507}, {"member": "a close-packed step of Pt(100)", "note": "Its own record lists a doubt, and the adatom is only metastable on the surface.", "r²SCAN+rVV10": 0.829, "PBEsol": 0.844, "RPBE": 0.777}, {"member": "an A step (with a square microfacet) of Pt(111)", "note": "Its own record lists a doubt, and the adatom is only metastable on the surface.", "PBEsol": 0.767, "r²SCAN+rVV10": 0.716, "RPBE": 0.7}], "agreement": {"margin": 0.02, "all methods": {"on_each_member's_sign": {"agree": 3, "disagree": 0}, "on_each_pair's_order": {"agree": 3, "disagree": 0}}, "r²SCAN+rVV10 against PBEsol": {"on_each_member's_sign": {"agree": 3, "disagree": 0}, "on_each_pair's_order": {"agree": 3, "disagree": 0}, "mean_difference": -0.00933, "mean_absolute_difference_as_percent_of_the_mean_size": 4.7, "mean_absolute_difference_in_changes_between_members_as_percent_of_their_mean_size": 35.0}, "RPBE against PBEsol": {"on_each_member's_sign": {"agree": 3, "disagree": 0}, "on_each_pair's_order": {"agree": 3, "disagree": 0}, "mean_difference": -0.0723, "mean_absolute_difference_as_percent_of_the_mean_size": 9.9, "mean_absolute_difference_in_changes_between_members_as_percent_of_their_mean_size": 6.3}}}, {"quantity": "Ehrlich–Schwoebel barrier, by a hop, in eV", "methods_and_checks": ["Plane-wave PAW in the DFT code. Sites and paths were searched on a learned potential that was corrected to each member's first method, and were converged in every semilocal one, while any hybrid's values are single points. The steps lie only four to six rows apart, and wider terraces weren't tried. That, the slab's thinness and its k-mesh can each move a small value by a large part of itself. An Ehrlich–Schwoebel barrier is the descent's saddle less that of the terrace's hop. Against 5 measured barriers along steps, r²SCAN+rVV10's median error is 35% (0.27 eV), and against 10 measured Ehrlich–Schwoebel barriers it is 0.15 eV (120% of their mean size), with 0.68 eV the worst. PBEsol's are 39% and 136%, and RPBE's 30% and 98%. Always guessing the median measured value would err by 18% and 0.05 eV (44%), so both miss our marks. It was noticed afterwards that one measured descent probably counts from a trap at the step's brink. Counted so, r²SCAN+rVV10's median error falls to 0.10 eV (85%), which still misses. Real steps have kinks, at which descent can be easier."], "members": [{"member": "a B step (with a triangular microfacet) of Pt(111)", "note": "Its own record lists a doubt, and the adatom is only metastable on the surface.", "PBEsol": 0.821, "r²SCAN+rVV10": 0.925, "RPBE": 0.817}, {"member": "a close-packed step of Pt(100)", "note": "Its own record lists a doubt, and the adatom is only metastable on the surface.", "RPBE": 0.588}, {"member": "an A step (with a square microfacet) of Pt(111)", "note": "Its own record lists a doubt, and the adatom is only metastable on the surface.", "PBEsol": 0.835, "RPBE": 0.812}]}, {"quantity": "Ehrlich–Schwoebel barrier, by exchange, in eV", "methods_and_checks": ["Plane-wave PAW in the DFT code. Sites and paths were searched on a learned potential that was corrected to each member's first method, and were converged in every semilocal one, while any hybrid's values are single points. The steps lie only four to six rows apart, and wider terraces weren't tried. That, the slab's thinness and its k-mesh can each move a small value by a large part of itself. An Ehrlich–Schwoebel barrier is the descent's saddle less that of the terrace's hop. Against 5 measured barriers along steps, r²SCAN+rVV10's median error is 35% (0.27 eV), and against 10 measured Ehrlich–Schwoebel barriers it is 0.15 eV (120% of their mean size), with 0.68 eV the worst. PBEsol's are 39% and 136%, and RPBE's 30% and 98%. Always guessing the median measured value would err by 18% and 0.05 eV (44%), so both miss our marks. It was noticed afterwards that one measured descent probably counts from a trap at the step's brink. Counted so, r²SCAN+rVV10's median error falls to 0.10 eV (85%), which still misses. Real steps have kinks, at which descent can be easier."], "members": [{"member": "a B step (with a triangular microfacet) of Pt(111)", "note": "Its own record lists a doubt, and the adatom is only metastable on the surface.", "PBEsol": 0.303, "r²SCAN+rVV10": 0.353, "RPBE": 0.315}, {"member": "a close-packed step of Pt(100)", "note": "Its own record lists a doubt, and the adatom is only metastable on the surface.", "RPBE": -0.659}, {"member": "an A step (with a square microfacet) of Pt(111)", "note": "Its own record lists a doubt, and the adatom is only metastable on the surface.", "PBEsol": -0.021, "RPBE": -0.065}]}, {"quantity": "energy at the step's foot, from the terrace, in eV", "methods_and_checks": ["Plane-wave PAW in the DFT code. Sites and paths were searched on a learned potential that was corrected to each member's first method, and were converged in every semilocal one, while any hybrid's values are single points. The steps lie only four to six rows apart, and wider terraces weren't tried. That, the slab's thinness and its k-mesh can each move a small value by a large part of itself. It is negative where the step's foot binds the adatom more strongly than the terrace does. It wasn't checked against measurements."], "members": [{"member": "a B step (with a triangular microfacet) of Pt(111)", "note": "Its own record lists a doubt, and the adatom is only metastable on the surface.", "PBEsol": -1.158, "RPBE": -0.951}, {"member": "a close-packed step of Pt(100)", "note": "Its own record lists a doubt, and the adatom is only metastable on the surface."}, {"member": "an A step (with a square microfacet) of Pt(111)", "note": "Its own record lists a doubt, and the adatom is only metastable on the surface.", "PBEsol": -1.486, "RPBE": -1.292}]}, {"quantity": "adsorption energy at the step's foot, in eV", "methods_and_checks": ["Plane-wave PAW in the DFT code. Sites and paths were searched on a learned potential that was corrected to each member's first method, and were converged in every semilocal one, while any hybrid's values are single points. The steps lie only four to six rows apart, and wider terraces weren't tried. That, the slab's thinness and its k-mesh can each move a small value by a large part of itself. An adsorption energy is from the clean slab and the free atom, and is negative where the atom binds. Against 26 measured adsorption energies of metal atoms, nearly all on metals, r²SCAN+rVV10's median error is 26% (0.53 eV; always guessing the measured median gives 15%), and it binds too strongly in 21. That misses our mark of 10%."], "members": [{"member": "a B step (with a triangular microfacet) of Pt(111)", "note": "Its own record lists a doubt, and the adatom is only metastable on the surface.", "PBEsol": -9.678, "r²SCAN+rVV10": -9.096, "RPBE": -8.276}, {"member": "a close-packed step of Pt(100)", "note": "Its own record lists a doubt, and the adatom is only metastable on the surface.", "r²SCAN+rVV10": -9.565, "PBEsol": -10.1, "RPBE": -8.712}, {"member": "an A step (with a square microfacet) of Pt(111)", "note": "Its own record lists a doubt, and the adatom is only metastable on the surface.", "PBEsol": -9.986, "r²SCAN+rVV10": -9.364, "RPBE": -8.596}], "agreement": {"margin": 0.02, "all methods": {"on_each_member's_sign": {"agree": 3, "disagree": 0}, "on_each_pair's_order": {"agree": 3, "disagree": 0}}, "r²SCAN+rVV10 against PBEsol": {"on_each_member's_sign": {"agree": 3, "disagree": 0}, "on_each_pair's_order": {"agree": 3, "disagree": 0}, "mean_difference": 0.58, "mean_absolute_difference_as_percent_of_the_mean_size": 5.8, "mean_absolute_difference_in_changes_between_members_as_percent_of_their_mean_size": 20.6}, "RPBE against PBEsol": {"on_each_member's_sign": {"agree": 3, "disagree": 0}, "on_each_pair's_order": {"agree": 3, "disagree": 0}, "mean_difference": 1.39, "mean_absolute_difference_as_percent_of_the_mean_size": 14.0, "mean_absolute_difference_in_changes_between_members_as_percent_of_their_mean_size": 3.3}}}]}